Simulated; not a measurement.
{"formula": "Sc6Zn2Al", "space_group": "Immm", "property": "Bader charges", "method": {"name": "r²SCAN, with Bader's analysis of the density", "program": "our DFT code", "known_error": "In our tests on over 100 crystals, our DFT code's and VASP's mean charges of an element differed by 0.01 e in the median, and by about 0.3 e at most, in perchlorates, where our DFT code's match a calculation with all the electrons."}, "notes": ["Sites are numbered by element in the order of the structure's list, and are given only where an element's atoms differ by 0.05 e or more.", "A Bader charge is not an oxidation state: in a salt it's usually smaller, and in an alloy it also counts how the atoms share the space.", "Our own script averages the atoms' charges, and gives any maximum of the density on a bond between two like atoms of a non-metal or metalloid to those atoms.", "Electrons between the atoms, as in an electride, count as an atom's unless the density has a maximum there."], "values": {"mean_charges_e": {"Sc": 1.08, "Zn": -1.95, "Al": -2.57}, "charges_of_unlike_sites_e": {"Sc1": 1.2, "Sc2": 0.79, "Sc3": 1.26, "Zn1": -1.86, "Zn2": -2.04, "Al1": -2.39, "Al2": -2.75}, "mean_basin_volumes_Å3": {"Sc": 16.3, "Zn": 27.9, "Al": 39.0}}, "structure": {"cell": {"a": 8.959, "b": 9.167, "c": 9.369}, "sites": [["Sc", "8l", 0, 0.2188, 0.1814], ["Sc", "8m", 0.2989, 0, 0.2438], ["Sc", "8n", 0.3183, 0.2711, 0], ["Zn", "4e", 0.1404, 0, 0], ["Zn", "4i", 0, 0, 0.3709], ["Al", "2b", 0, 0.5, 0.5], ["Al", "2d", 0.5, 0, 0.5]], "relaxed_in": "r²SCAN", "starting_structure": "a calculated one from the Alexandria database"}, "ground_state": {"method": "r²SCAN", "program": "our DFT code", "energy_above_hull_meV_per_atom": 58, "magnetic_order": "none"}, "run_times": {"this_property": ["Our DFT code, r²SCAN single point with Bader charges (18 atoms, 256 k-points): 24 s on 16 vCPUs (AMD EPYC)."]}}